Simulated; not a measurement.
{"formula": "ZrSe2", "space_group": "P-6m2", "property": "one free layer's structure and bands, and the energy to peel it off the crystal", "of": {"layer": "kind 3 of 3"}, "method": {"name": "r²SCAN+rVV10, with HSE06 for the gap that is marked so", "program": "dft", "known_error": "In our tests its exfoliation energies lay within the wide scatter of measurements for three crystals and 35% under the one measurement for a fourth, the gaps of 11 monolayers were on average a fifth narrower than tunnelling spectra give on a substrate (which itself narrows them), and the ionisation energies of three dichalcogenides were within 0.15 eV of the usual values on a substrate, so that with the narrow gaps their affinities came out 0.4 to 0.6 eV too large, while wide-gap BN's ionisation energy was 1.5 eV too small. Those tests were all without HSE06."}, "notes": ["The layer's values leave out spin–orbit coupling.", "The crystal has layers of more than one kind, which stay unlike when they are free, so the energies and the spacing are their means.", "The shortest contact between the crystal's layers is Se–Se.", "The layer was relaxed with about 14 Å of vacuum between its images, keeping its symmetry, and wasn't tested for distortions or unstable vibrations. Its cell is converged to about 0.3% by its stress, with any steps made between relaxations in fixed cells.", "The space group and the ground state are the bulk crystal's, as are the sizes of the errors in the later notes, though their warnings about the method hold for the layer too."], "caution": "Some of these results are doubtful; see the notes after them.", "values": {"exfoliation_energy_meV_per_Å2": 16.7, "exfoliation_energy_meV_per_atom": 67, "exfoliation_energy_from_a_better_stacking_meV_per_Å2": 17.8, "layer_band_gap_eV": 0.83, "layer_gap_is_direct": false, "layer_least_direct_gap_eV": 1.43, "layer_valence_top_at": "Γ", "layer_conduction_bottom_at": "M", "layer_band_gap_hse06_eV": 1.19, "layer_ionisation_energy_eV": 5.98, "layer_electron_affinity_eV": 5.15, "layer_magnetic_order": "none", "layer_thickness_between_outermost_nuclei_Å": 3.13, "layer_strain_when_freed_percent": 1.4, "layer_spacing_in_the_crystal_Å": 6.42, "shortest_contact_between_layers_Å": 3.79}, "structure": {"free_layer": {"layer_group_in_its_standard_setting": "p-3m1", "cell": {"a": 3.791, "b": 3.791, "gamma": 120.0}, "columns": ["element", "x", "y", "height_Å"], "atoms": [["Zr", 0.0, 0.0, 0.0], ["Se", 0.3333, 0.6667, -1.566], ["Se", 0.6667, 0.3333, 1.566]], "relaxed_in": "r²SCAN+rVV10"}, "bulk_crystal": {"cell": {"a": 3.738, "c": 25.661}, "sites": [["Zr", "1a", 0, 0, 0], ["Zr", "1d", "1/3", "2/3", 0.5], ["Zr", "2i", "2/3", "1/3", 0.2518], ["Se", "2g", 0, 0, 0.1898], ["Se", "2g", 0, 0, 0.4352], ["Se", "2h", "1/3", "2/3", 0.3138], ["Se", "2i", "2/3", "1/3", 0.0648]], "relaxed_in": "r²SCAN+rVV10", "starting_structure": "a calculated one from the Open Quantum Materials Database"}}, "ground_state": {"method": "r²SCAN+rVV10", "program": "dft", "energy_above_hull_meV_per_atom": 92, "magnetic_order": "none"}, "notes_on_the_results": {"notes": ["By an estimate from runs of rigid layers, the crystal would gain 1.1 meV/Å² by sliding its layers to another stacking.", "Where the edges lie is less sure than the gap, since other valleys may come close.", "In HSE06, by the DFT code, at the same positions and without spin–orbit coupling, the layer's gap is 1.19 eV, indirect by 0.69 eV. The crystal's gap in HSE06 is 0.59 eV.", "The remaining notes are on the crystal's structure and ground state.", "The crystal's relaxation began in space group Amm2 with 12 atoms in the primitive cell, and ended within 0.03 Å of the higher symmetry of space group P-6m2.", "The crystal lies 92 meV per atom above another structure of this formula, one from the Materials Project in space group P-3m1.", "In r²SCAN+rVV10, a gap as narrow as this crystal's is often half the real one, or less."]}, "run_times": {"this_property": ["r²SCAN+rVV10 single point, 7 runs: from 3 s (3 atoms, 36 k-points, cell with vacuum) to 20 s (12 atoms, 162 k-points) on 4 vCPUs (AMD EPYC), summing to 44 s.", "r²SCAN+rVV10 single point, 7 runs (12 atoms, 162 k-points): 13 to 22 s each on 16 vCPUs, summing to 1.9 min.", "r²SCAN+rVV10 relaxation in a fixed cell, 9 runs (3 atoms, 81 k-points, cell with vacuum): from 4 s to 6 s (both of those: 4 steps) on 4 vCPUs (AMD EPYC), summing to 45 s.", "r²SCAN+rVV10 single point with band energies, 6 runs (3 atoms, cell with vacuum): from 6 s to 8 s (both of those: 36 k-points, bands at 53 k-points) on 4 vCPUs (AMD EPYC), summing to 43 s.", "HSE06 single point with band energies, 4 runs: from 12 s (3 atoms, 98 k-points, bands at 1 k-point, cell with vacuum) to 52 s (12 atoms, 60 k-points, bands at 6 k-points) on 16 vCPUs (AMD EPYC), summing to 1.7 min.", "Together these used 67 vCPU-minutes."]}}